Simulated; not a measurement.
{"formula": "KAgHfTe2Se", "space_group": "P2_1/m", "property": "point defect", "of": {"defect": "F on Te's site", "site": ["Te", "2e", 0.7803, 0.25, 0.0597]}, "method": {"name": "DD-RSH-CAM supercell at one k-point, with the atoms held where r²SCAN+rVV10 left them after a search in PBEsol, and corrected for its size", "program": "VASP 6.6.1, with our DFT code for the band gap and the permittivities, and pydefect 0.10.1 for the correction", "known_error": "Seventeen donors' levels were 0.19 eV from measured ones on average, but the six deeper than 0.1 eV were 0.4 off and the worst 1.7."}, "notes": ["Only the nearest neighbours are listed, so longer bonds may be left out.", "A shallow level's depth isn't the hybrid's own, since the model takes its mass and permittivity from the study in r²SCAN.", "The remaining notes are on the crystal's structure and ground state.", "r²SCAN+rVV10 puts Cu's and Ag's filled d levels too high, so such a compound's gap is typically 0.6 to 1.1 eV too narrow, and can close."], "caution": "Some of these results are doubtful; see the notes after them.", "structure": {"cell": {"a": 8.557, "b": 4.096, "c": 10.297, "beta": 109.94}, "sites": [["K", "2e", 0.2404, 0.25, 0.2254], ["Ag", "2e", 0.4261, 0.25, 0.8989], ["Hf", "2e", 0.8219, 0.25, 0.3454], ["Te", "2e", 0.4067, 0.25, 0.6268], ["Te", "2e", 0.7803, 0.25, 0.0597], ["Se", "2e", 0.9594, 0.25, 0.627]], "relaxed_in": "r²SCAN+rVV10", "starting_structure": "a calculated one from the Open Quantum Materials Database"}, "values": {"host_band_gap_eV": 0.79, "stable_charges": [1, 0], "transition_levels": [{"charges": "+1/0", "above_valence_band_eV": 0.76, "below_conduction_band_eV": 0.03, "kind": "shallow donor"}]}, "ground_state": {"method": "r²SCAN+rVV10", "program": "our DFT code", "energy_above_hull_meV_per_atom": 0, "magnetic_order": "none"}, "notes_on_the_results": {"notes": ["Those differ slightly, which adds to the error of any difference between the runs, and can by itself fail a check.", "Charges from +1 to −1 were calculated, in a supercell of 48 atoms whose images lie 10.9 Å apart. There, at one mean-value k-point, away from Γ, VASP relaxed twelve defect structures with PBEsol, and then, with r²SCAN+rVV10, the best at each charge that the defect held. A relaxation stops, often at its first step in the second functional, once it is predicted to gain under 4 meV more in the first or 8 meV in the second, and that gain is counted. One that runs out of steps may have up to 50 meV left. The size correction (after Kumagai and Oba) uses a static permittivity of 9 to 25 by axis, from our DFT code's perturbation theory with r²SCAN. That functional gives this crystal a direct gap of only 0.35 eV, so the permittivity is a rough one, from a coarse k-mesh that avoids the points of high symmetry. Of two sites it is on the one that is lowest at a charge of +1, by 0.48 eV in PBEsol. Its other charges were started only there, and on another site its levels may differ.", "VASP then ran DD-RSH-CAM on three of the defect's structures and on the perfect cell, with the atoms held. Those are the states that were stable in r²SCAN or might become so, and the hybrid hasn't tested any other charge. The valence-band top is the perfect cell's highest level, moved by r²SCAN's step from its k-point to the true top, and the gap of 0.8 eV is DD-RSH-CAM's by our DFT code. These values leave out spin–orbit coupling, which narrows the ground state's gap by 0.04 eV. DD-RSH-CAM's share of exact exchange falls from 100% at short range to 12% at long range, which is the inverse of the crystal's electronic permittivity, and is half way between at 0.4 Å. Where a band edge is made of d levels whose shell isn't full, DD-RSH-CAM's gap can be far too wide: by 1 to 3 eV in the monoxides from MnO to NiO (Liu et al., 2020, J. Phys.: Condens. Matter 32, 015502). In our tests it is 0.7 eV too wide in TiO₂, whose shell is empty, and in LiCoO₂, whose cobalt has no moment, it is 6.5 eV where HSE06 gives 4.2.", "As the Fermi level rises through the gap, the defect's charge goes from +1 to 0. (+1/0) is shallow: no deeper state of its electron was found, and a hydrogen-like model with a calculated band mass of 0.52 free-electron masses binds it by roughly 0.033 eV. No negative state was found to be stable in the gap (though −1 misses by only 0.02 eV).", "Counting from the valence-band top, the study from r²SCAN+rVV10's energies, in HSE06's gap of 0.6 eV, has (+1/−1) at 0.48 eV. That puts (+1/−1) 0.14 eV below HSE06's conduction-band bottom.", "At a charge of +1, it has 1 Hf at 1.93 Å, 2 Ag at 3.01 Å and 1 K at 3.76 Å, where Te had 3 Ag at 2.83 to 2.92 Å, 1 Hf at 2.84 Å and 3 K at 3.53 to 3.72 Å (of which 2 K are now 4.41 Å away and 1 Ag is now 3.54 Å away), and lies 1.0 Å off the site."]}, "run_times": {"this_property": ["Our DFT code, r²SCAN DFPT permittivity and Born charges with their ground state (12 atoms, 120 k-points, further k-points of its own for the field's response): 3.3 min on 16 vCPUs (Intel Xeon).", "Our DFT code, RPA@r²SCAN dielectric matrix at one q-point with its ground state (12 atoms, 2 k-points, 1,415 empty bands, 150 eV screening cutoff): 65 s on 16 vCPUs (Intel Xeon).", "Our DFT code, DD-RSH-CAM single point, 2 runs (12 atoms, 48 k-points): 3.8 to 6.0 min each on 16 vCPUs (Intel Xeon).", "Our DFT code, DD-RSH-CAM's screened stand-in single point with band energies, 2 runs (12 atoms, 48 k-points): 5.5 min (bands at 5 k-points) and 7.5 min (bands at 3 k-points) on 16 vCPUs (Intel Xeon).", "Our DFT code, r²SCAN single point, 2 runs (12 atoms): 18 s (32 k-points) and 43 s (120 k-points) on 4 vCPUs (Intel Xeon).", "Our DFT code, r²SCAN single point with band energies, 2 runs (12 atoms, 72 k-points): 15 s (bands at 120 k-points) and 21 s (bands at 37 k-points) on 16 vCPUs.", "Our DFT code, r²SCAN single point with band energies (12 atoms, 70 k-points, bands at 4 k-points): 27 s on 4 vCPUs (Intel Xeon).", "Our DFT code, HSE06 single point with band energies, 2 runs (12 atoms, 48 k-points): 6.0 min (bands at 3 k-points) and 6.5 min (bands at 5 k-points) on 16 vCPUs (Intel Xeon).", "Our DFT code, HSE06 single point (12 atoms, 48 k-points): 2.9 min on 16 vCPUs (Intel Xeon).", "Our DFT code, r²SCAN DFPT permittivity and Born charges with their ground state (12 atoms, 30 k-points): 5.8 min on 16 vCPUs (Intel Xeon).", "Our DFT code, r²SCAN DFPT Γ-point phonons with their ground state (12 atoms, 30 k-points): 23 min on 16 vCPUs (Intel Xeon).", "pydefect, finite-size charge corrections, 13 runs: 2 to 3 s each on 4 vCPUs (Intel Xeon), summing to 30 s.", "Its runs, timed or not, include those on the perfect crystal, and the semilocal search for the defect's structures."]}}